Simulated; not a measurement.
{"formula": "InCrO4", "space_group": "Cmcm", "property": "surface energy and band edges", "of": {"face": "(1 1 2)", "termination": "O, with O at 0.16 Å, O at 0.27 Å, O at 0.43 Å and Cr at 0.55 Å beneath it as cut"}, "method": {"name": "r²SCAN+U (U = 1 eV on Cr) on a slab, with HSE06 for the band edges that are marked so", "program": "dft", "known_error": "Magnets with a gap are untested, and on ten faces of other crystals ionisation energies were on average 0.8 eV too low in r²SCAN and 0.4 eV off in HSE06, and up to 1.7 and 1.1 too low. No slab in those tests had a U."}, "notes": ["The slab was started in the crystal's magnetic order, and no other was tried at the face.", "The band edges are the crystal's own, and leave out the face's states in the gap.", "The moments are sizes, for each element's outermost atoms, however deep those lie. Each is within a sphere whose radius is about 0.4 of its atom's shortest bond, so a change in that bond at the face changes the value by that alone.", "The cut breaks 6.9 In–O (2.17 Å) and 3.5 Cr–O (1.65 Å) bonds per nm², for the two new faces together.", "The slab is bare and stoichiometric. A learned potential (PET-OMat) chose its cut and starting positions, from which r²SCAN+U relaxed it, with its middle held. A reconstruction may have been missed.", "The remaining notes are on the crystal's structure and ground state.", "r²SCAN+U can choose the wrong magnetic order, or give one to a crystal that really has none."], "caution": "Some of these results are doubtful; see the notes after them.", "values": {"surface_energy_J_per_m2": 0.72, "ionisation_energy_eV": 6.17, "electron_affinity_eV": 5.61, "ionisation_energy_hse06_eV": 7.46, "electron_affinity_hse06_eV": 5.18, "gap_at_face_eV": 0.45, "filled_surface_states_above_valence_top_eV": 0.11, "tensile_surface_stress_averaged_over_directions_N_per_m": 1.4, "outer_atoms_move_out_from_slab_middle_A": {"O": 0.49}, "moment_within_spheres_of_topmost_atoms_μB": {"Cr": 0.75}, "their_moment_within_spheres_in_the_crystal_μB": {"Cr": 0.78}}, "structure": {"cell": {"a": 5.728, "b": 8.249, "c": 6.678}, "sites": [["In", "4a", 0, 0, 0], ["Cr", "4c", 0, 0.3634, 0.25], ["O", "8f", 0, 0.2596, 0.0391], ["O", "8g", 0.2411, 0.9787, 0.25]], "relaxed_in": "r²SCAN+U (U = 1 eV on Cr)", "starting_structure": "a calculated one from the Open Quantum Materials Database", "slab": {"atoms": 72, "thickness_A": 16.3, "surface_cell": {"a": 5.02, "b": 11.64, "gamma": 97.5}}}, "ground_state": {"method": "r²SCAN+U", "program": "dft", "energy_above_hull_meV_per_atom": 73, "magnetic_order": "antiferromagnetic", "kind_of_order_is_decided_in_this_method": false}, "notes_on_the_results": {"notes": ["Relaxing forms new Cr–O bonds of 1.75 Å in place of severed ones.", "It moves O atoms by up to 2.1 Å, so the values are of a face that has rearranged, and may no longer end as it was cut.", "In HSE06 the crystal and the slab may have their open shells in different states, so its band edges are less sure.", "The surface stress isn't converged with thickness: a thinner slab gives 1.2 N/m.", "In the slab's middle, the orbitals that have a U started from the crystal's own filling. Near its faces they went on from a thinner slab's, which had started from that too. The free atoms were slightly shaken. Some or all of the outer Cr ions ended in another filling than the crystal's. The outer ions' other fillings weren't searched, and one may lie lower.", "Another cut of this face, which the learned potential puts about as low or lower, wasn't calculated to the end or failed a check.", "The remaining notes are on the crystal's structure and ground state.", "The magnetic order is undecided, since the lowest states are too close to rank with confidence.", "The gap depends on the order: in r²SCAN+U and on the same k-points, another state, with a net moment of 1.0 μB per formula unit, has a gap that is 0.37 eV narrower.", "In our tests on oxides of tetravalent or pentavalent Cr, so narrow a gap in r²SCAN with a U was typically a quarter of HSE06's. So it may be several times too narrow, though the only one that we could set against measurement was too wide."]}, "run_times": {"this_property": ["The learned potential PET-OMat, first guess at the structure, which DFT may not use (12 atoms): 10 s on 4 vCPUs (AMD EPYC).", "The learned potential PET-OMat, screening and relaxations of candidate slabs, 3 runs (at most 96 atoms): from 88 s (1 face) to 10 min (13 faces) on 16 vCPUs (AMD EPYC), summing to 13 min.", "r²SCAN+U relaxation in a fixed cell, 9 runs (spin-polarised): from 69 s (12 atoms, 240 k-points, 5 steps) to 10 min (72 atoms, 12 k-points, cell with vacuum, 6 steps) on 16 vCPUs (Intel Xeon), summing to 35 min.", "r²SCAN+U single point, 2 runs (12 atoms, spin-polarised): 93 s (240 k-points) and 2.2 min (234 k-points) on 4 vCPUs (Intel Xeon).", "r²SCAN+U single point, 9 runs (spin-polarised): from 40 s (24 atoms, 120 k-points) to 5.3 min (72 atoms, 20 k-points, cell with vacuum) on 16 vCPUs (Intel Xeon), summing to 18 min.", "r²SCAN+U single point with band energies, 2 runs (72 atoms, spin-polarised, cell with vacuum): 4.8 min (18 k-points, bands at 22 k-points) and 7.1 min (20 k-points, bands at 29 k-points) on 16 vCPUs (Intel Xeon).", "r²SCAN+U single point with band energies, 2 runs (12 atoms, bands at 1 k-point, spin-polarised): 22 s (48 k-points) and 48 s (180 k-points) on 4 vCPUs (Intel Xeon).", "HSE06 single point with band energies (12 atoms, 48 k-points, bands at 4 k-points, spin-polarised): 33 s on 16 vCPUs (Intel Xeon).", "HSE06 single point, 2 runs (48 atoms, spin-polarised, cell with vacuum): 42 min (6 k-points) and 2.1 h (8 k-points) on 16 vCPUs (Intel Xeon).", "Together these used 67 vCPU-hours.", "These runs were for 4 cuts of its faces together."]}}